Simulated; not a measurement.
{"formula": "Be(H2PO2)2", "space_group": "P4_12_12", "property": "electric field gradients and quadrupole couplings", "method": {"name": "r²SCAN+rVV10", "program": "dft", "known_error": "In our tests on 74 crystals, 83 quadrupole couplings of various elements lay typically 10% from the measured ones, and within 25% four times in five, though small ones can be far off."}, "notes": ["The gradients are for atoms at rest. Vzz is the tensor's principal value of largest size. A coupling is the size of eQVzz/h, for the isotope's tabulated quadrupole moment Q (Stone, IAEA, INDC(NDS)-0833, 2021). A site's number counts its element's sites in the structure's order.", "Our tests had no ²H. Where water or a CH₃, NH₃ or NH₄ group turns, a measured coupling is an average, and can be far smaller.", "The remaining notes are on the crystal's structure and ground state.", "The gap in r²SCAN+rVV10 is typically 20 to 30% too narrow, by our tests."], "caution": "Some of these results are doubtful; see the notes after them.", "values": {"sites": {"Be": {"Vzz_1e21_V_per_m2": 0.062, "asymmetry": 0.92, "isotope": "9Be", "quadrupole_coupling_size_MHz": 0.08, "highest_NQR_line_MHz": 0.045}, "H1": {"Vzz_1e21_V_per_m2": 1.65, "asymmetry": 0.01, "isotope": "2H", "quadrupole_coupling_size_MHz": 0.114, "highest_NQR_line_MHz": 0.086}, "H2": {"Vzz_1e21_V_per_m2": 1.67, "asymmetry": 0.0, "isotope": "2H", "quadrupole_coupling_size_MHz": 0.115, "highest_NQR_line_MHz": 0.087}, "P": {"Vzz_1e21_V_per_m2": -2.19, "asymmetry": 0.54}, "O1": {"Vzz_1e21_V_per_m2": 8.96, "asymmetry": 0.11, "Vzz_axis": "towards a neighbouring P", "isotope": "17O", "quadrupole_coupling_size_MHz": 5.54, "highest_NQR_line_MHz": 1.66}, "O2": {"Vzz_1e21_V_per_m2": 9.03, "asymmetry": 0.23, "Vzz_axis": "towards a neighbouring P", "isotope": "17O", "quadrupole_coupling_size_MHz": 5.59, "highest_NQR_line_MHz": 1.66}}}, "structure": {"cell": {"a": 4.998, "c": 19.024}, "sites": [["Be", "4a", 0.01, 0.01, 0], ["H", "8b", 0.0075, 0.1623, 0.1851], ["H", "8b", 0.018, 0.4378, 0.3543], ["P", "8b", 0.0036, 0.4411, 0.1752], ["O", "8b", 0.0565, 0.2197, 0.9362], ["O", "8b", 0.0617, 0.7113, 0.9715]], "relaxed_in": "r²SCAN+rVV10", "starting_structure": "a measured one from the Crystallography Open Database"}, "ground_state": {"method": "r²SCAN+rVV10", "program": "dft", "energy_above_hull_meV_per_atom": 32, "magnetic_order": "none"}, "notes_on_the_results": {"notes": ["By Löwdin's projections, O1's p orbital along the axis of Vzz holds 1.52 electrons, and the two across it 1.78 each on average; O2's p orbital along the axis of Vzz holds 1.52 electrons, and the two across it 1.79 each on average. These counts move charge from anions to cations, so they compare only between sites with like neighbours, and to about 0.03 electron. In our tests such counts followed large changes of a gradient, but not always those of about 10%.", "Where the asymmetry is near 1, Vzz's sign and axis say little.", "The remaining notes are on the crystal's structure and ground state.", "Its volume ends 6% smaller than in the measured structure from which it began. The calculation leaves out thermal and zero-point expansion."]}, "run_times": {"this_property": ["r²SCAN+rVV10 single point with electric field gradients (44 atoms, 98 k-points): 14 s on 16 vCPUs (AMD EPYC).", "r²SCAN+rVV10 single point (44 atoms, 98 k-points): 24 s on 16 vCPUs (AMD EPYC).", "Together these used 10 vCPU-minutes."]}}